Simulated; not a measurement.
{"formula": "TaNb2Ru3", "space_group": "Pmma", "property": "plasma frequency and Fermi velocity", "method": {"name": "r²SCAN", "program": "The DFT code and BoltzTraP2 26.3.1", "known_error": "In our tests on 28 metals, its plasma frequencies missed the measured ones by 13% in the median and were mostly too high, most of all in the magnets Fe and FeSn, at 1.7 and 2.6 times the measured."}, "notes": ["BoltzTraP2 interpolated the bands from 1760 irreducible k-points. The sums over the Fermi surface are at 300 K, without spin–orbit coupling. The plasma frequency is Drude's, unscreened. All electrons are taken to have one mean free path λ, which isn't calculated. Correlations that make electrons heavier are left out.", "These are the figures of the magnetic order that is given, and can change much with that order."], "caution": "The crystal's structure or ground state is in some doubt; see the notes after the results.", "structure": {"cell": {"a": 13.656, "b": 3.065, "c": 4.527}, "sites": [["Ta", "2e", 0.25, 0, 0.1813], ["Nb", "4i", 0.0754, 0, 0.6914], ["Ru", "2f", 0.25, 0.5, 0.6775], ["Ru", "4j", 0.0945, 0.5, 0.1824]], "relaxed_in": "r²SCAN", "starting_structure": "a calculated one from the Open Quantum Materials Database"}, "values": {"plasma_frequency_eV": 2.94, "rms_fermi_velocity_1e5_m_per_s": 3.96, "resistivity_times_mean_free_path_1e-16_ohm_m2": 24.5, "lowest_plasma_frequency_eV": 1.96, "highest_plasma_frequency_eV": 3.5, "resistivity_times_mean_free_path_along_best_axis_1e-16_ohm_m2": 17.6, "resistivity_times_mean_free_path_along_worst_axis_1e-16_ohm_m2": 57.6}, "ground_state": {"method": "r²SCAN", "program": "dft", "energy_above_hull_meV_per_atom": 5, "magnetic_order": "antiferromagnetic"}, "notes_on_the_results": {"notes": ["The plasma frequency is 3.50 eV along b, 3.13 along c and 1.96 along a, with a root mean square of 2.94. On their own k-mesh, these sums have 0.33 states per eV and atom at the Fermi level.", "The resistivity times λ is 17.6 × 10⁻¹⁶ Ω m² along b, 20.8 along c and 57.6 along a, with a harmonic mean of 24.5.", "The remaining notes are on the crystal's structure and ground state.", "DFT often gives a metal weak moments that the real one lacks, so this one's may not be real."]}, "run_times": {"this_property": ["r²SCAN single point with band energies, 22 runs (24 atoms, 234 k-points, spin-polarised): from 51 s (bands at 50 k-points) to 2.4 min (bands at 228 k-points) on 16 vCPUs (AMD EPYC), summing to 40 min.", "BoltzTraP2, band interpolation and Boltzmann transport, 5 runs (24 atoms, 34 bands): from 5 s (50 irreducible k-points) to 32 s (1,760 irreducible k-points) on 4 vCPUs (AMD EPYC), summing to 57 s.", "Together these used 11 vCPU-hours."]}}